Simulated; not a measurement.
{"formula": "YPd6Si4", "space_group": "P-6m2", "property": "relaxed structure and formation energy", "method": {"name": "r²SCAN", "program": "dft", "known_error": "On alloys and other crystals with few anions or none in our tests, it missed measured formation enthalpies by 0.05 eV per atom and volumes by 1.5% on average. Its competing phases and elements may have used one too. Put on one zero, their energies agreed within 0.13 meV per atom in nine of ten, but about one magnetic run in fifty ended in another state."}, "notes": ["A learned potential took the relaxation's first steps, and DFT finished it. No distortion of lower symmetry was looked for, except any that an order of spins or orbitals brings, so the crystal may be unstable against one.", "The hull is built from a list of measured and predicted phases of these elements, in the same method. Most of those were relaxed by a learned potential and then loosely by DFT, which in a few left the potential's cell as it was.", "In our tests the cohesive energies of 22 transition metals missed by 0.4 eV per atom on average, and a compound carries its elements' errors in proportion.", "The states at the Fermi level are averaged over about 0.1 eV.", "A label such as Pd1 counts that element's sites, in the structure's order.", "The formation energy is relative to hcp Y (ferromagnetic in r²SCAN, unlike the real metal; the moments lower that metal by about 40 meV per Y atom), fcc Pd (ferromagnetic in r²SCAN, unlike the real metal; the moments lower that metal by about 10 meV per Pd atom) and diamond Si.", "Our list of phases has no other structure of this formula, so none was compared."], "values": {"formation_energy_eV_per_atom": -0.802, "energy_above_hull_meV_per_atom": 14, "cohesive_energy_eV_per_atom": 5.11, "band_gap_eV": 0.0, "states_at_fermi_level_per_eV_per_atom": 0.37, "unenhanced_sommerfeld_coefficient_mJ_per_K2_per_mol_of_atoms": 0.88, "density_g_per_cm3": 8.29, "volume_Å3_per_atom": 15.29, "magnetic_order": "none", "dimensions_of_bonding": 3, "is_polar": false, "nearest_neighbours_Å": {"Pd–Si": 2.4, "Y–Si": 3.06}, "neighbours": {"Y": "6 Si at 3.06 Å and 6 Pd at 3.11 Å", "Pd1": "5 Si (1 at 2.46 and 4 at 2.56 Å) and 6 Pd (2 at 2.82 and 4 at 2.91 Å)", "Pd2": "4 Si (2 at 2.40 and 2 at 2.55 Å), 6 Pd (2 at 2.88 and 4 at 2.91 Å) and 2 Y at 3.11 Å", "Si1": "9 Pd (3 at 2.46 and 6 at 2.55 Å) [tricapped trigonal prism]", "Si2": "6 Pd (2 at 2.40 and 4 at 2.56 Å), 2 Si at 2.99 Å and 2 Y at 3.06 Å"}, "shortest_distances_of_other_pairs_Å": {"Y–Y": 3.86}, "lowest_mixture_of_other_formulas": [{"formula": "Pd2Si", "space_group": "P-62m", "share_of_atoms": 0.545, "formation_energy_eV_per_atom": -0.683, "structure_is_from": "the Materials Project"}, {"formula": "YPd2Si2", "space_group": "I4/mmm", "share_of_atoms": 0.455, "formation_energy_eV_per_atom": -0.976, "structure_is_from": "the Materials Project"}], "energy_above_that_mixture_meV_per_atom": 14}, "structure": {"cell": {"a": 7.089, "c": 3.864}, "sites": [["Y", "1a", 0, 0, 0], ["Pd", "3j", 0.534, 0.466, 0], ["Pd", "3k", 0.198, 0.802, 0.5], ["Si", "1c", "1/3", "2/3", 0], ["Si", "3k", 0.8072, 0.1928, 0.5]], "relaxed_in": "r²SCAN", "before_relaxation": {"source": "a calculated one from the Alexandria database", "space_group": "P-6m2", "cell": {"a": 7.15, "c": 3.882}, "sites": [["Y", "1a", 0, 0, 0], ["Pd", "3j", 0.5343, 0.4657, 0], ["Pd", "3k", 0.198, 0.802, 0.5], ["Si", "1c", "1/3", "2/3", 0], ["Si", "3k", 0.8073, 0.1927, 0.5]]}}, "notes_on_the_results": {"notes": ["The relaxed crystal is itself among the listed phases, one from Alexandria.", "No lower state came from starting with parallel spins."]}, "run_times": {"relaxation_and_ground_state": ["The learned potential PET-MAD, first guess at the structure, which DFT may not use (11 atoms): 12 s on 4 vCPUs (AMD EPYC).", "r²SCAN single point, 5 runs (11 atoms): from 10 s (225 k-points, light settings) to 25 s (637 k-points) on 4 vCPUs (AMD EPYC), summing to 93 s.", "r²SCAN relaxation (11 atoms, 270 k-points, 6 steps): 34 s on 4 vCPUs (AMD EPYC).", "r²SCAN relaxation (11 atoms, 637 k-points, 4 steps): 13 s on 16 vCPUs (AMD EPYC).", "r²SCAN single point with band energies (11 atoms, 360 k-points, bands at 144 k-points): 10 s on 16 vCPUs (AMD EPYC).", "Together these used 15 vCPU-minutes."]}}